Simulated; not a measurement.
{"formula": "PdGeO4", "space_group": "C2/m", "property": "point defect", "of": {"defect": "interstitial Pd"}, "method": {"name": "r²SCAN+rVV10 supercell at one k-point, searched from several starting structures in PBEsol, corrected for its size, and set against HSE06's band edges", "program": "VASP 6.6.1, with our DFT code for the band edges and the permittivity, and pydefect 0.10.1 for the correction"}, "notes": ["Charges from +4 to −2 were calculated, in a supercell of 72 atoms whose images lie 9.9 Å apart. There, at one mean-value k-point, away from Γ, VASP relaxed 18 defect structures with PBEsol, and then, with r²SCAN+rVV10, the best at each charge that the defect held. A relaxation stops, often at its first step in the second functional, once it is predicted to gain under 4 meV more in the first or 8 meV in the second, and that gain is counted. One that runs out of steps may have up to 50 meV left. The size correction (after Kumagai and Oba) uses a static permittivity of 3.7 to 14.9 by axis.", "Where Pd has a partly filled d or f shell, its levels are less sure, since r²SCAN misplaces such a shell. This method has missed carriers that trap themselves on low-spin Co in its oxides, so it may miss one on Pd here, and a level near a band edge may in truth be deeper.", "The remaining notes are on the crystal's structure and ground state.", "In our tests on compounds of Rh, Ir, Pd, Pt or Au with oxygen or a halogen, the gap in r²SCAN+rVV10 was typically 30 to 50% narrower than HSE06's, which may itself be too wide."], "caution": "Some of these results are doubtful; see the notes after them.", "values": {"host_band_gap_eV": 3.11, "stable_charges": [4, 3, 2, 1], "further_charges_may_be_stable": true, "transition_levels": [{"charges": "+4/+3", "above_valence_band_eV": 0.61, "below_conduction_band_eV": 2.5}, {"charges": "+3/+2", "above_valence_band_eV": 1.09, "below_conduction_band_eV": 2.03}, {"charges": "+2/+1", "above_valence_band_eV": 2.28, "below_conduction_band_eV": 0.83}], "formation_energy_with_fermi_level_at_valence_band_top_eV": {"+4": -3.27, "+3": -2.66, "+2": -1.57, "+1": 0.71}, "formation_energy_with_fermi_level_in_mid_gap_eV": 1.54, "growth_for_these_energies": {"chemical_potentials_from_elements_at_0_K_eV": {"Pd": -0.98}, "in_equilibrium_with": ["the phases into which the crystal would decompose, in its place", "solid PdO₂ (structure by analogy)", "solid Pd₂O₃ from OQMD"]}, "unpaired_electrons": {"+4": 0, "+3": 1, "+2": 2, "+1": 1}, "capture_of_a_carrier": {"charge_before": 3, "captures": "electron", "zero_phonon_line_eV": 2.02, "relaxation_energy_eV": 0.42, "mean_phonon_energy_meV": 55, "huang_rhys_factor": 7.6, "classical_barrier_to_nonradiative_capture_eV": 1.53, "emission_peak_if_radiative_eV": 1.6, "emission_width_at_300_K_eV": 0.4}}, "structure": {"cell": {"a": 8.943, "b": 2.937, "c": 5.132, "beta": 101}, "sites": [["Pd", "2a", 0, 0, 0], ["Ge", "2d", 0, 0.5, 0.5], ["O", "4i", 0.1097, 0, 0.3792], ["O", "4i", 0.3891, 0, 0.1441]], "relaxed_in": "r²SCAN+rVV10", "starting_structure": "a calculated one from the Alexandria database"}, "ground_state": {"method": "r²SCAN+rVV10", "program": "our DFT code", "energy_above_hull_meV_per_atom": 95, "magnetic_order": "none"}, "notes_on_the_results": {"notes": ["Aligned by the mean electrostatic potential, HSE06's valence-band top lies 0.95 eV below r²SCAN+rVV10's, and its conduction-band bottom 0.36 eV above r²SCAN+rVV10's, whose gap is 1.79 eV with the supercell's settings. Unless it is said below, a deep level stays put while those edges move, so its depth changes by that edge's shift.", "It isn't clear whether one of its orbitals shifts with a band edge from r²SCAN to HSE06, which leaves its acceptor level (between 2.62 and 2.97 eV above the valence-band top) unsettled.", "At a charge of +4, it has 6 O at 1.99 to 2.13 Å. At a charge of +3, with one unpaired electron and 59% of the atoms' spin on one Pd, it has 6 O at 2.02 to 2.32 Å. At a charge of +2, with two unpaired electrons and 61% of the atoms' spin on one Pd, it has 6 O at 2.09 to 2.25 Å. At a charge of +1, with one unpaired electron and 59% of the atoms' spin on one Pd, it has 6 O at 2.06 to 2.25 Å. At a charge of −1, with one unpaired electron and 43% of the atoms' spin on one Pd, it has 6 O at 2.06 to 2.32 Å.", "By these energies the crystal can't form from O₂ at 1000 K and 1 bar (−1.10 eV for O), so, of the growths that its competing phases allow, the one that needs the least of that gas is taken, whether or not it is the best. These energies put the crystal 95 meV per atom above its competing phases of other formulas, so it is taken as level with them, which narrows the chemical potentials' range or fixes them. From its element at 0 K, whatever else that would form, it costs 0.98 eV less.", "At a charge of +3 the defect can capture an electron from the conduction-band bottom, which frees 2.02 eV. The atoms then move, by 2.7 amu^½ Å in mass-weighted distance, and give 0.42 eV to phonons, so the emission peaks at 1.60 eV. Of that relaxation, 0.04 eV is the correction for the cell's size, mostly for the ions' polarisation beyond it. The motion and its forces are only those within the cell. By the forces that set off that motion, the phonons' mean energy is 55 meV, and so the Huang–Rhys factor is 7.6. That makes the band 0.36 eV wide at half its height in the cold, and 0.40 eV at 300 K. The two states' parabolas cross 1.5 eV up, which is the classical barrier to capture without light. Any error in HSE06's gap passes into these energies. Stiff modes rule the phonons' mean energy, so the Huang–Rhys factor is a lower bound. This isn't the light of a transition within Pd's own d or f shells, which wasn't calculated. The electron is taken from its band's edge, though by this method it first traps itself in this crystal, by 0.22 eV, which would lower the zero-phonon line by as much. In our tests in GaN, this method's emission peaks were 0.15 to 0.9 eV too low.", "At a charge of −1, but for the move of the conduction-band bottom to HSE06's, electrons are bound hardly more deeply than in the perfect crystal, if at all, and may lie on the host. So that charge isn't counted. Whether a charge more negative than +1 is stable isn't known, since that turns on an energy that this method can't give.", "These numbers aren't settled, and are only for information. With the Fermi level at the valence-band top, the formation energy came out at 3.35 eV at a charge of 0 and 5.96 eV at −1. Counted from the valence-band top, the runs put the level (+1/−1) at 2.62 eV.", "With the Fermi level less than 0.89 eV above the valence-band top its energy is below zero, so it would form until it had pushed the Fermi level back. No growth is in equilibrium with so unstable a crystal. Its own atoms' chemical potentials are on average 0.09 eV higher than those that are used, and one element's may be many times that, which would shift the formation energies, but not the levels.", "The size correction reaches 3.2 eV, so the energy at a charge of +4 and +3 is less sure. The level (+4/+3) lies inside r²SCAN's own valence band, and would leave the gap if it moved with that edge to HSE06's. No charge more positive than +4 was calculated, though it may reach one, so a level may be missing, and the formation energy too high. Each charge's spin was chosen at a k-point that splits degenerate levels, and in PBEsol unless another came close there, so a higher one may be the true one. Only its likeliest places were calculated, so a lower one may have been missed. Only the nearest neighbours are listed, so longer bonds may be left out. In such a compound of Pd, HSE06's gap may be too wide as well as too narrow, and the levels' depths err with it. The edges' error also passes into the formation energies of charged states, and of those with a shallow or localised carrier."], "on_the_method": {"known_error": "This sort of defect wasn't checked systematically, but donors' levels deeper than 0.1 eV were 0.4 eV from measured ones on average, and anion vacancies' 0.6 eV; formation energies were 0.5 eV off for Schottky and Frenkel pairs, nearly all in halides, and a like calculation of neutral oxygen vacancies was 0.8 eV off."}}, "run_times": {"this_property": ["Our DFT code, r²SCAN single point, 2 runs (6 atoms): 5 s (128 k-points) and 9 s (648 k-points) on 4 vCPUs (AMD EPYC).", "Our DFT code, r²SCAN single point with band energies, 3 runs (6 atoms, 128 k-points): from 6 s (bands at 45 k-points) to 8 s (bands at 235 k-points) on 4 vCPUs (AMD EPYC), summing to 20 s.", "Our DFT code, HSE06 single point with band energies (6 atoms, 128 k-points, bands at 4 k-points): 43 s on 16 vCPUs (AMD EPYC).", "Our DFT code, r²SCAN single point with band energies (6 atoms, 288 k-points, bands at 4 k-points): 7 s on 4 vCPUs (AMD EPYC).", "Our DFT code, r²SCAN DFPT Γ-point phonons, permittivity and Born charges with their ground state (6 atoms, 240 k-points, further k-points of its own for the field's response): 17 s on 16 vCPUs (AMD EPYC).", "pydefect, finite-size charge corrections, 22 runs: 2 to 4 s each on 4 vCPUs, summing to 58 s.", "Its runs, timed or not, include those on the perfect crystal, and any on an element, but not those behind its hull of competing phases."]}}